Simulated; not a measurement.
{"material": "amorphous As₃₉Se₅₅S₆", "nominal_atomic_percent": {"As": 39.0, "S": 6.0, "Se": 55.0}, "how_its_cells_were_made": "A learned potential (a NEP) cooled 6 melts of about 100 atoms (starting temperature 1200 K) at 0.7 K/ps, under 0.3 GPa, and another, PET-MAD, annealed them. VASP, in r²SCAN+rVV10 without spin, then relaxed each glass's atoms and volume at 0 K. The melts were cooled under a load, which was chosen to bring six trial glasses near their measured densities. So fast a quench leaves more disorder than a real glass has, and the composition may really crystallise or unmix.", "cell": "Number 4 of 6. One cell's values scatter about the glass's.", "atoms_in_the_cell": {"As": 40, "S": 6, "Se": 56}, "structure": {"method": "A learned potential's quench, last relaxed in r²SCAN+rVV10 by our DFT code.", "cubic_cell_side_angstrom": 14.467, "positions_angstrom": {"As": [[11.16, 6.89, 0.3], [3.9, 3.35, 0.75], [11.64, 10.13, 7.19], [7.97, 5.61, 3.88], [0.23, 13.9, 4.14], [8.26, 0.21, 2.25], [8.7, 5.68, 7.42], [4.79, 9.55, 13.89], [5.8, 0.52, 1.74], [10.44, 13.23, 5.75], [13.62, 10.74, 0.53], [9.55, 13.48, 13.63], [5.79, 9.94, 2.61], [10.61, 8.7, 9.93], [5.09, 6.11, 13.7], [0.26, 0.29, 12.5], [7.73, 7.87, 0.52], [12.67, 5.31, 4.88], [6.39, 12.88, 11.79], [9.82, 10.05, 13.68], [12.14, 4.36, 8.28], [5.61, 3.46, 10.48], [5.38, 7.19, 4.85], [10.71, 2.84, 2.78], [12.23, 14.36, 0.86], [14.04, 7.8, 1.52], [0.96, 7.92, 7.22], [2.01, 11.9, 13.19], [8.44, 11.74, 9.5], [5.27, 0.41, 9.48], [7.59, 6.33, 10.99], [0.94, 1.39, 1.55], [14.03, 4.22, 2.26], [3.19, 1.05, 8.25], [3.27, 0.69, 4.84], [10.92, 4.59, 11.76], [11.81, 0.98, 10.14], [1.75, 4.34, 7.75], [0.16, 11.7, 6.64], [7.65, 11.29, 5.6]], "S": [[3.68, 4.4, 13.19], [9.69, 9.17, 7.86], [4.28, 8.95, 3.99], [8.01, 8.91, 12.98], [14.27, 2.94, 0.37], [6.57, 10.99, 10.53]], "Se": [[2.0, 13.49, 11.4], [8.32, 13.86, 10.68], [12.34, 5.12, 13.67], [4.24, 11.12, 1.18], [0.86, 7.03, 9.48], [6.14, 2.51, 0.43], [4.31, 14.04, 6.71], [5.03, 1.43, 11.67], [11.4, 2.22, 12.14], [5.18, 1.71, 3.76], [7.4, 12.48, 14.05], [12.72, 5.38, 10.38], [14.27, 12.99, 1.24], [8.55, 2.16, 3.61], [9.93, 11.09, 4.71], [2.57, 13.33, 3.47], [7.44, 4.11, 11.9], [11.55, 8.47, 12.96], [0.51, 2.35, 11.3], [2.89, 1.27, 0.15], [2.02, 6.07, 6.07], [6.29, 12.02, 3.75], [3.82, 3.18, 7.28], [9.18, 1.18, 0.22], [5.75, 5.69, 2.93], [0.4, 14.12, 6.56], [10.71, 12.51, 1.09], [1.12, 6.05, 2.13], [13.97, 1.77, 9.31], [1.07, 9.67, 1.6], [2.68, 5.57, 9.57], [11.02, 3.56, 5.07], [6.71, 5.99, 8.76], [3.36, 7.67, 14.4], [7.27, 4.45, 5.92], [5.33, 7.11, 11.53], [6.75, 2.16, 8.78], [8.06, 13.56, 6.28], [3.63, 10.58, 12.03], [12.82, 9.37, 9.21], [1.28, 2.96, 3.39], [12.95, 8.46, 3.59], [11.28, 6.81, 3.62], [2.28, 10.85, 5.86], [9.01, 5.83, 0.11], [7.71, 7.92, 4.71], [13.65, 11.76, 4.41], [12.78, 13.7, 11.46], [10.2, 10.88, 10.96], [11.36, 12.45, 7.88], [12.09, 0.85, 3.09], [14.37, 10.77, 12.72], [9.75, 3.91, 8.72], [12.22, 6.39, 7.0], [2.71, 9.5, 7.73], [9.4, 9.23, 1.57]]}}, "density": {"method": "The volume that VASP's r²SCAN+rVV10 gave after the learned potential's quench.", "known_error": "It was about 4% under the measured density in 32 chalcogenide glasses and films.", "g_per_cm3": 4.17}, "thermal_conductivity": {"method": "Calculated by the harmonic theory of Allen and Feldman, in r²SCAN+rVV10 without spin, by our plane-wave PAW DFT code. That relaxed the cell's atoms again at its volume, to 0.003 eV/Å, and found its force constants by perturbation theory, at 300 eV and Γ. They were interpolated to 4×4×4 wavevectors, with the long-ranged forces of the Born charges. A mode's diffusivity sums its couplings to the others by the heat flux, and we gave that sum's delta function a Gaussian's standard deviation of 0.39 meV, which is four spacings of the lower half of the modes. The modes have Bose–Einstein statistics, and the structure is frozen at every temperature. Anharmonicity, the long free paths of sound waves, any electrons' heat and a film's interfaces are left out.", "known_error": "It usually reads low, and it failed its check on changes. For about 35 chalcogenide glasses and films at room temperature, it gave a median of about 0.75 of the measured value, and 0.6 to 1.15 for eight in ten. Most bulk selenides read about 0.7, as did Ge₂Sb₂Te₅, the best-measured film, while one laboratory's films and two Te-rich glasses mostly read high. It followed the changes among bulk Ge–Ga–Se glasses, but among like tellurides it did worse than assuming none. Other temperatures are unchecked, and many such glasses soften or crystallise below 600 K.", "cautions": ["Some of these results are doubtful; see the notes after them."], "at_300_k_w_per_m_k": 0.142, "along_x_y_and_z_at_300_k_w_per_m_k": [0.13, 0.156, 0.139], "by_temperature_w_per_m_k": {"100 K": 0.127, "150 K": 0.135, "200 K": 0.139, "250 K": 0.141, "300 K": 0.142, "400 K": 0.143, "500 K": 0.144, "600 K": 0.144}, "notes_on_the_results": {"cautions": ["In this cell, some interpolated modes away from Γ are imaginary, and are left out."]}}, "dielectric_response": {"method": "Perturbation theory in r²SCAN+rVV10 by our DFT code, on one shifted k-point, with the ions' part from the harmonic modes at Γ. One soft mode can dominate that part in a cell.", "known_error": "These weren't checked against measurements, and defect levels in a quenched cell's gap can inflate them. In 99 chalcogenide cells the electronic constant was a median 6% above that of a method in VASP, and the static one 9%. In this cell, the program warned that the k-points may be too few for this response.", "electronic_dielectric_constant": 7.49, "static_dielectric_constant": 10.2, "mean_born_charges_e": {"As": 1.7, "S": -1.4, "Se": -1.07}}, "run_times": ["r²SCAN+rVV10 relaxation, perturbation theory with a field and Allen–Feldman sums in our DFT code (102 atoms): 1,096 s on 16 vCPUs (AMD EPYC)."]}